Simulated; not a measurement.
{"formula": "GaAl3O6", "space_group": "P-1", "property": "point defect", "of": {"defect": "Nd on Ga's site"}, "method": {"name": "HSE06 supercell at one k-point, with the atoms relaxed from where r²SCAN left them after a search in PBEsol, and corrected for its size, with r²SCAN's changes of energy in a larger supercell of 240 atoms, with the 4f electrons of Nd held in the core, as many as Nd³⁺ has", "program": "VASP 6.6.1, with our DFT code for the band gap and the permittivities, and pydefect 0.10.1 for the correction", "known_error": "This sort of defect wasn't checked systematically, but donors' levels deeper than 0.1 eV were 0.3 eV from measured ones on average, and anion vacancies' 0.5 eV; any level at which the 4f shell of Nd gains or loses an electron is missing, and so is any charge that needs one; it binds localised holes less deeply than our study in r²SCAN, by up to 2 eV in the widest gaps; those tests had no larger supercell and no relaxation in the hybrid."}, "notes": ["Charges from +2 to −2 were calculated, in a supercell of 120 atoms whose images lie 10.2 Å apart. There, at one mean-value k-point, away from Γ, VASP relaxed 29 defect structures with PBEsol, and then, with r²SCAN, the best at each charge that the defect held. A relaxation stops, often at its first step in the second functional, once it is predicted to gain under 4 meV more in the first or 8 meV in the second, and that gain is counted. One that runs out of steps may have up to 50 meV left. The size correction (after Kumagai and Oba) uses a static permittivity of 8.2 to 9.6 by axis.", "An electron that might trap itself beside it wasn't sought.", "The remaining notes are on the crystal's structure and ground state.", "The gap in r²SCAN is typically 20 to 30% too narrow, by our tests."], "caution": "Some of these results are doubtful; see the notes after them.", "values": {"stable_charges": null, "transition_levels": null}, "structure": {"cell": {"a": 5.67, "b": 5.864, "c": 6.13, "alpha": 76.17, "beta": 76.28, "gamma": 89.99}, "sites": [["Ga", "2i", 0.2041, 0.2051, 0.181], ["Al", "2i", 0.2035, 0.7043, 0.1822], ["Al", "2i", 0.3173, 0.0799, 0.6822], ["Al", "2i", 0.3179, 0.579, 0.6813], ["O", "2i", 0.1093, 0.3299, 0.6803], ["O", "2i", 0.1165, 0.8329, 0.6678], ["O", "2i", 0.2577, 0.5078, 0.003], ["O", "2i", 0.2586, 0.9907, 0.0034], ["O", "2i", 0.433, 0.6613, 0.3453], ["O", "2i", 0.4389, 0.1643, 0.3518]], "relaxed_in": "r²SCAN", "starting_structure": "an ordered model of a disordered alloy, made by putting other elements into a structure from the Materials Project or the Crystallography Open Database and relaxing it with the learned potential PET-OMat"}, "ground_state": {"method": "r²SCAN", "program": "our DFT code", "energy_above_hull_meV_per_atom": 12, "magnetic_order": "none"}, "notes_on_the_results": {"notes": ["VASP then relaxed the perfect cell and three of the defect's structures in HSE06, on the same lattice. The perfect cell's atoms moved by up to 0.01 Å, which gained 0.03 eV, and the defect's structures were given the same moves beforehand. The valence-band top is the perfect cell's highest level, moved by r²SCAN's step from its k-point to the true top. The gap of 5.80 eV is HSE06's by our DFT code on r²SCAN's structure, plus the 0.04 eV by which relaxing widened it at the cell's k-point.", "With r²SCAN, VASP also relaxed the states that are stable or nearly so in a larger supercell, of 240 atoms whose images lie 14.1 Å apart, and corrected them likewise. That changed their energies by −0.11 eV at +1 and −0.12 eV at 0. HSE06 wasn't run in that cell, and its energies at those charges are given the same changes.", "Its levels in HSE06 aren't settled, since the study in r²SCAN, with self-interaction taken out, traps a hole on it, and the hybrid binds it less than that study does, and by under 0.6 eV if at all, starting from a structure from that study.", "Counting from the valence-band top, the study from r²SCAN's energies, in HSE06's gap of 5.76 eV on r²SCAN's structure, has (+1/0) at 1.05 eV. That study's energy at a charge of +1 isn't plain r²SCAN's, whose self-interaction tends to spread a carrier. The trapped hole's energy is taken from its orbital, as calculated in the same structure without that carrier.", "These further numbers aren't settled. By HSE06's own states, at +2, +1 and 0, (+1/0) lies 0.41 eV above the valence-band top."]}, "run_times": {"this_property": ["Our DFT code, r²SCAN single point (20 atoms, 48 k-points): 9 s on 4 vCPUs (Intel Xeon 6975P-C).", "Our DFT code, HSE06 single point with band energies (20 atoms, 36 k-points, bands at 6 k-points): 82 s on 16 vCPUs (AMD EPYC).", "Our DFT code, r²SCAN single point with band energies (20 atoms, 100 k-points, bands at 4 k-points): 10 s on 4 vCPUs (AMD EPYC 9R45).", "Our DFT code, r²SCAN DFPT Γ-point phonons, permittivity and Born charges with their ground state (20 atoms, 48 k-points, further k-points of its own for the field's response): 4 s on one H100 GPU.", "pydefect, finite-size charge corrections, 34 runs: 2 to 9 s each on 4 vCPUs, summing to 97 s.", "Its runs, timed or not, include those on the perfect crystal, and the semilocal search for the defect's structures."]}}